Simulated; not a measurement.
{"formula": "Ba2AlPuS5", "space_group": "Cmc2_1", "property": "orbital make-up of the electronic states", "method": {"name": "r²SCAN+rVV10, with Löwdin's projections of the states", "program": "our DFT code", "known_error": "In our tests on 61 crystals, our DFT code and VASP agreed within 0.05 eV on a centre and 1 point on a share nine times in ten, but another choice of orbitals often changes a share by 10 to 60% of itself, and typically moves a centre by 0.1 eV, or by 0.3 for an early metal's d and 0.7 for a metal's p."}, "notes": ["Our DFT code projects the states on free atoms' orbitals, made orthogonal by Löwdin's method, and our own script averages over energy, so counts and shares are approximate.", "A shell's centre is the mean energy of the middle 80% of its filled states, over all its element's atoms, and its marks are the means around their 10% and 90% points. Its count includes its share of the bonds, so a formally empty shell has one too.", "Energies are from the valence-band top, and states are counted down to −12 eV, or −17 for Ba 5p, Al 3p, Pu 6d and S 3p. A shell may have gaps between its marks, so its centre is a mean and needn't be a level. Weight in a distant band can pull a mark far out, and the centre too.", "In reality the 5f states of Pu are much changed by spin–orbit coupling and by correlation, which are left out, so their figures are only a rough guide.", "The shares of the highest filled and the lowest empty state are means over any states that are degenerate with them. Those within 0.3 eV can differ, since a flatter band nearby can outweigh that state.", "The rest of the states lies in shells that aren't named, such as most elements' outer s, or in no orbital, as between the atoms. Most metals' empty p shells aren't projected on, so their neighbours' counts and shares take in part of that weight.", "The empty d shell of Ba is projected on for the shares, and not for the counts.", "The d shells of Ba and Pu are wide enough to take in part of the neighbours' states, so their weight in the filled states can be too high.", "These states are calculated without spin–orbit coupling, which would split Ba 5p.", "The remaining notes are on the crystal's structure and ground state.", "A partly filled 5f shell has several states in r²SCAN, and a calculation can end in one that is up to 0.1 eV per atom above the lowest, with another gap and another ranking of the magnetic orders.", "r²SCAN puts the filled 5f levels of plutonium too high and the empty ones too low, so the real gap may be much wider than r²SCAN's.", "With spin–orbit coupling a gap in r²SCAN+rVV10 is usually too narrow, so it needn't be nearer the real one than the gap without.", "r²SCAN+rVV10 can choose the wrong magnetic order, or give one to a crystal that really has none."], "caution": "The crystal's structure or ground state is in some doubt; see the notes after the results.", "structure": {"cell": {"a": 4.093, "b": 17.953, "c": 12.956}, "sites": [["Ba", "4a", 0, 0.1158, 0], ["Ba", "4a", 0, 0.1295, 0.3537], ["Al", "4a", 0, 0.4456, 0.2605], ["Pu", "4a", 0, 0.201, 0.656], ["S", "4a", 0, 0.0377, 0.6703], ["S", "4a", 0, 0.2956, 0.0144], ["S", "4a", 0, 0.3222, 0.3061], ["S", "4a", 0, 0.3496, 0.6742], ["S", "4a", 0, 0.496, 0.9094]], "relaxed_in": "r²SCAN+rVV10", "starting_structure": "a calculated one from the Alexandria database"}, "values": {"filled_shells": {"Ba 5p": {"electrons_per_atom": 6.0, "centre_eV": -12.93, "lower_mark_eV": -13.8, "upper_mark_eV": -11.7}, "Al 3p": {"electrons_per_atom": 1.6, "centre_eV": null, "lower_mark_eV": null, "upper_mark_eV": -3.4}, "Pu 6d": {"electrons_per_atom": 2.1, "centre_eV": null, "lower_mark_eV": null, "upper_mark_eV": -2.2}, "Pu 5f": {"electrons_per_atom": 5.3, "centre_eV": -0.63, "lower_mark_eV": -2.2, "upper_mark_eV": -0.1}, "S 3p": {"electrons_per_atom": 4.9, "centre_eV": -2.88, "lower_mark_eV": -4.7, "upper_mark_eV": -1.9}}, "shares_within_0.3_eV_of_the_valence_band_top_percent": {"Pu 5f": 92, "S 3p": 5, "Ba 5d": 1, "Pu 6d": 1, "the rest": 1}, "shares_within_0.3_eV_of_the_conduction_band_bottom_percent": {"Pu 5f": 88, "S 3p": 5, "Ba 5d": 3, "Pu 6d": 2, "the rest": 2}, "shares_of_the_highest_filled_state_percent": {"Pu 5f": 69, "S 3p": 28, "Pu 6d": 2, "the rest": 1}, "shares_of_the_lowest_empty_state_percent": {"Pu 5f": 98, "Ba 5d": 1, "the rest": 1}, "other_spins_edge_below_the_valence_band_top_eV": 1.49, "other_spins_edge_above_the_conduction_band_bottom_eV": 0.39, "top_and_bottom_have_opposite_spins": false}, "ground_state": {"method": "r²SCAN+rVV10", "program": "our DFT code", "energy_above_hull_meV_per_atom": 34, "magnetic_order": "ferromagnetic", "kind_of_order_is_decided_in_this_method": false}, "notes_on_the_results": {"notes": ["Part of Al 3p lies far down, among the s bands, which pull its lower mark down to −13.7 eV, and can pull its centre too, which comes out at −7.33 eV, so neither is given as a value.", "Part of Pu 6d lies far down, among the s bands, which pull its lower mark down to −13.3 eV, and can pull its centre too, which comes out at −5.20 eV, so neither is given as a value.", "The highest energy at which Ba 5p holds most of the states is −12.59 eV, and the next band begins 0.05 eV above that.", "The remaining notes are on the crystal's structure and ground state.", "The ground state's moments on plutonium are the spins alone, without the orbital moments that spin–orbit coupling brings. The real moments on plutonium, and their order, may be quite different, or they may vanish.", "The magnetic order is undecided, since the lowest states are too close to rank with confidence."]}, "run_times": {"this_property": ["Our DFT code, r²SCAN+rVV10 single point with density of states, 2 runs (18 atoms, 192 k-points, 980-point k-mesh for the density of states, spin-polarised): 9.0 to 9.6 min each on 16 vCPUs (Intel Xeon).", "Of these, the runs added for the analysis of the shells (methods run: r²SCAN+rVV10) used 2.4 vCPU-hours.", "Of these, the runs added for the analysis of the band edges (methods run: r²SCAN+rVV10) used 2.6 vCPU-hours.", "A calculation may also rest on runs that weren't added for it."]}}